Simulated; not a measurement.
{"formula": "Pd2RuF8", "space_group": "C2/m", "property": "magnetic ground state among collinear orders", "method": {"name": "r²SCAN", "program": "dft", "known_error": "On insulators without a U in our tests, it told rightly whether a magnet has a net moment or is an antiferromagnet in 124 of 135, missed measured ordered moments by 0.4 μB on average, and gave an order to 9 of 22 that really have none. Its competing phases and elements may have used any of our builds. Put on one zero, their energies agreed within 0.13 meV per atom in nine of ten, but about one magnetic run in fifty ended in another state."}, "notes": ["The moments are spins alone, and a site's is that within a sphere whose radius is about 0.4 of its atom's shortest bond. That holds only a third to three quarters of a 4d or 5d ion's spin.", "A label such as F1 counts that element's sites, in the structure's order."], "caution": "Some of these results are doubtful; see the notes after them.", "structure": {"cell": {"a": 9.386, "b": 7.006, "c": 4.427, "beta": 94.41}, "sites": [["Pd", "4i", 0.3752, 0, 0.7544], ["Ru", "2a", 0, 0, 0], ["F", "4i", 0.1426, 0, 0.7249], ["F", "4i", 0.3957, 0, 0.2553], ["F", "8j", 0.1128, 0.193, 0.227]], "relaxed_in": "r²SCAN", "starting_structure": "a calculated one from the Alexandria database"}, "values": {"magnetic_order": "antiferromagnetic", "kind_of_order_is_decided_in_this_method": true, "net_moment_μB_per_formula_unit": 0.0, "site_moments_μB": {"Pd": [1.32, -1.32], "Ru": [1.18, -1.18], "F1": [0.06, -0.06], "F2": [0.1, -0.1], "F3": [0.09, -0.09]}, "list_of_orders": [{"order": "the ground state's order (spins opposed in none of the Pd–Pd pairs at 3.07 Å, all at 3.37 Å, all of the Pd–Ru pairs at 3.76 Å, none at 3.83 Å and all of the Pd–Pd pairs at 4.43 Å)", "energy_meV_per_magnetic_atom": -84}, {"order": "spins opposed in none of the Pd–Pd pairs at 3.07 Å, all at 3.37 Å, none of the Pd–Ru pairs at 3.76 Å, none at 3.83 Å and all of the Pd–Pd pairs at 4.43 Å", "energy_meV_per_magnetic_atom": -61}, {"order": "parallel spins", "energy_meV_per_magnetic_atom": 0}, {"order": "Pd opposed to Ru (spins opposed in none of the Pd–Pd pairs at 3.07 Å, none at 3.37 Å, all of the Pd–Ru pairs at 3.76 Å, all at 3.83 Å and none of the Pd–Pd pairs at 4.43 Å)", "energy_meV_per_magnetic_atom": 10.5}]}, "ground_state": {"method": "r²SCAN", "program": "dft", "energy_above_hull_meV_per_atom": 42}, "notes_on_the_results": {"notes": ["By their coarse meshes of k-points, the list's energies can be several meV off.", "Spins are parallel out to 3.07 Å, and opposed in all of the Pd–Pd pairs at 3.37 Å and in all of the Pd–Ru pairs at 3.76 Å. The pairs that F bridges at over 140° are Pd–F–Pd at 4.43 Å (170°), all opposed.", "This is the lowest state found from 21 collinear starts. The list's distances and energies, per Pd or Ru atom, are from rougher runs with fewer k-points, on one structure close to the final one. With the two compared states relaxed and with the full k-points, this state lies 74 meV per Pd or Ru atom below parallel spins. The list leaves out further states, from +7.6 up.", "Without a U, the gap in r²SCAN of a compound with moments on an open d shell can be several times too narrow.", "The ground state leaves out spin–orbit coupling, which is strong on Ru, and can change or remove the moments, and with them the order and any gap."]}}